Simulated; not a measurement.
{"formula": "Y2Zr3Rh2", "space_group": "C2/m", "property": "plasma frequency and Fermi velocity", "method": {"name": "r²SCAN", "program": "The DFT code and BoltzTraP2 26.3.1", "known_error": "In our tests on 28 metals, its plasma frequencies missed the measured ones by 13% in the median and were mostly too high, most of all in the magnets Fe and FeSn, at 1.7 and 2.6 times the measured."}, "notes": ["BoltzTraP2 interpolated the bands from 908 irreducible k-points. The sums over the Fermi surface are at 300 K, without spin–orbit coupling. The plasma frequency is Drude's, unscreened. All electrons are taken to have one mean free path λ, which isn't calculated. Correlations that make electrons heavier are left out."], "values": {"plasma_frequency_eV": 2.78, "rms_fermi_velocity_1e5_m_per_s": 2.68, "resistivity_times_mean_free_path_1e-16_ohm_m2": 18.5, "lowest_plasma_frequency_eV": 2.18, "highest_plasma_frequency_eV": 3.07, "resistivity_times_mean_free_path_along_best_axis_1e-16_ohm_m2": 15.5, "resistivity_times_mean_free_path_along_worst_axis_1e-16_ohm_m2": 28.5}, "structure": {"cell": {"a": 11.793, "b": 3.65, "c": 8.312, "beta": 116.57}, "sites": [["Y", "4i", 0.3533, 0, 0.2007], ["Zr", "2a", 0, 0, 0], ["Zr", "4i", 0.1191, 0, 0.4432], ["Rh", "4i", 0.3454, 0, 0.7619]], "relaxed_in": "r²SCAN", "starting_structure": "a calculated one from the Alexandria database"}, "ground_state": {"method": "r²SCAN", "program": "dft", "energy_above_hull_meV_per_atom": 57, "magnetic_order": "none"}, "notes_on_the_results": {"notes": ["The plasma frequency is 3.07 eV along b, 3.00 at 22° from the normal to the ab plane and 2.18 at 4° from [10−1], with a root mean square of 2.78. On their own k-mesh, these sums have 0.94 states per eV and atom at the Fermi level.", "The resistivity times λ is 15.5 × 10⁻¹⁶ Ω m² along b, 15.9 at 21° from [101] and 28.5 along [10−1], with a harmonic mean of 18.5."]}, "run_times": {"this_property": ["r²SCAN single point with band energies, 5 runs (7 atoms, 288 k-points): from 9 s (bands at 124 k-points) to 19 s (bands at 908 k-points) on 16 vCPUs (AMD EPYC), summing to 62 s.", "BoltzTraP2, band interpolation and Boltzmann transport, 3 runs (7 atoms, 7 bands): from 4 s (124 irreducible k-points) to 6 s (908 irreducible k-points) on 4 vCPUs (AMD EPYC), summing to 14 s.", "Together these used 17 vCPU-minutes."]}}